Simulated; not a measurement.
{"conductor": "Os2Al3 (Os2Al3 type)", "space_group": "I4/mmm (139)", "shape": "a free-standing wire along [100]", "atoms_in_the_bare_cut's_repeat": "Al6Os4", "nominal_diameter_nm_at_r²SCAN's_lattice": 0.75, "series": ["The wires of Os2Al3 (Os2Al3 type) along [100]", "Conductors' bare wires of about 0.8 nm in diameter"], "about": "The ballistic conductance counts the channels that are open along the current, with the atoms at rest. It's the most that this perfect periodic structure could pass, with ideal contacts, and isn't a resistivity: a real line conducts far less once it's longer than a mean free path, and roughness can scatter its surface's states most.", "method": "Plane-wave PAW DFT in VASP, in r²SCAN, PBEsol and RPBE, at 450 eV, with the datasets Al and Os, about 11 Å of vacuum and no dipole correction. The structure is r²SCAN's, and in PBEsol and RPBE it's scaled evenly to that method's own bulk volume, without being relaxed again. The self-consistent run, which gives the work function, has a Gaussian smearing of 0.06 eV, and k-points that span 60 Å or more. In its fixed potential we took the bands and their slopes at 84 k-points in r²SCAN, on a mesh that is 4 times as fine near the Fermi level. Our own script then continued each level linearly across its cell of that mesh, found the chemical potential at 300 K, and averaged the number of open channels over the electrons' energies. The bulk's values are calculated likewise, along the same direction. The nominal diameter and cross-section are those of a cylinder that holds the conductor's atoms at the bulk's mean volume for an atom. The excess energy is at 0 K, over as much of the bulk crystal as its atoms make. 1 fΩ m² is 10⁻¹⁵ Ω m², and one quantum is 77.5 µS.", "structure_found_by": "Of the round cuts of about this diameter through the crystal, we took the one that breaks the fewest bonds for its girth and keeps near the formula, by a count of bonds and not by DFT. It keeps r²SCAN's bulk lattice along its axis, in the shortest repeat. PBEsol relaxed all its atoms, both as cut and from a shaken start with no symmetry. The shaken one ended no lower, to within 5 meV, so r²SCAN then relaxed the other. Longer repeats and other packings weren't searched, so it needn't be the lowest form, and a real wire might reconstruct or break up. r²SCAN's relaxation has 0.1 eV of smearing, and k-points that span 80 Å or more. With those it also tried a start with parallel moments and one with mixed signs. The cell is 0.083 eV lower with moments, so it was relaxed again with them. r²SCAN's final run at that structure had a largest moment of 1.12 μB and a conductance along [100] of 0.673 per fΩ m². Another start ended in a different state, 27.5 meV higher, with a largest moment of 0.35 μB. We then relaxed the wire once more from that start, with k-points that span 150 Å and the final run's smearing, and with each stage taking the last one's density. On those k-points it ended 4 meV below the earlier structure, which wasn't relaxed again, and on the final run's it lay 3 meV below the first state. The results are all at this last structure, where the other methods start from its moments, and take a start from larger ones only if it ends over 3 meV lower. Another magnetic order may be lower still.", "tests": "Our sums gave free electrons' exact conductance within 1% in one, two and three dimensions, but they can miscount at a node or a small gap, usually upwards, unless the mesh there is very fine. Several metals' bulk conductances are within about 1% of those that a second code, our DFT code, gave by another method, and CoSi's and CuAl2's within 3%. A finer mesh moved most tested bulks' by at most about 1%. In six wires, of Cu, Ru, Mo, NiAl, CoSi and NbAs, a cutoff of 600 eV, 5 Å more vacuum or denser k-points in the self-consistent run moved r²SCAN's conductance by at most 1.3%, its excess energy by 0.2% and its work function by 0.09 eV (2%). Two other settings matter more. ", "lab_check": "The conductance hasn't been checked against measurements. The work functions missed our check, on 24 clean faces of ten elements, in films of 1.5 nm or more, against Derry, Kern and Worth's recommended values (as arXiv:1902.07811 quotes them). On average r²SCAN's were 0.28 eV (5.9%) off, PBEsol's 0.20 eV (4.2%) and RPBE's 0.41 eV (8.7%), mostly too low, where our mark was 5%. Their changes between faces were 38 to 43% off, against a mark of 35%, though about 89% had the right sign.", "doubts": ["Some of these results are doubtful; see the notes after them."], "results": {"r²SCAN": {"ballistic_conductance_along": {"[100]": {"in_quanta_of_2e2_over_h": 3.93, "per_area_of_the_cross_section_per_fOhm_m2": 0.693, "the_bulk's_per_fOhm_m2": 0.534, "over_the_bulk's": 1.3, "quanta_with_the_chemical_potential_shifted_by_eV": {"-0.2": 5.09, "-0.1": 4.09, "+0.1": 3.61, "+0.2": 3.95}, "percent_in_the_up_spin": 51, "conductivity_over_the_bulk's_if_all_states_had_one_lifetime": 0.979}}, "density_of_states_at_the_chemical_potential_per_eV_and_atom_of_the_conductor": 0.637, "the_bulk's_density_of_states": 0.296, "work_function_eV": 4.32, "excess_energy_eV_per_atom": 1.162, "excess_energy_per_nominal_surface_J_m2": 2.55, "moments_in_the_atoms'_spheres_muB": {"least": -0.13, "most": 1.12, "sum": 1.97}}, "PBEsol": {"lengths_scaled_by": 0.9995, "ballistic_conductance_along": {"[100]": {"in_quanta_of_2e2_over_h": 5.41, "per_area_of_the_cross_section_per_fOhm_m2": 0.953, "the_bulk's_per_fOhm_m2": 0.558, "over_the_bulk's": 1.71, "quanta_with_the_chemical_potential_shifted_by_eV": {"-0.2": 5.76, "-0.1": 4.68, "+0.1": 5.24, "+0.2": 5.63}, "percent_in_the_up_spin": 55, "conductivity_over_the_bulk's_if_all_states_had_one_lifetime": 1.03}}, "density_of_states_at_the_chemical_potential_per_eV_and_atom_of_the_conductor": 1.03, "the_bulk's_density_of_states": 0.339, "work_function_eV": 4.32, "excess_energy_eV_per_atom": 1.184, "excess_energy_per_nominal_surface_J_m2": 2.6, "moments_in_the_atoms'_spheres_muB": {"least": -0.04, "most": 0.1, "sum": 0.13}}, "RPBE": {"lengths_scaled_by": 1.0121, "ballistic_conductance_along": {"[100]": {"in_quanta_of_2e2_over_h": 4.93, "per_area_of_the_cross_section_per_fOhm_m2": 0.847, "the_bulk's_per_fOhm_m2": 0.537, "over_the_bulk's": 1.58, "quanta_with_the_chemical_potential_shifted_by_eV": {"-0.2": 5.39, "-0.1": 4.77, "+0.1": 5.12, "+0.2": 5.0}, "percent_in_the_up_spin": 50, "conductivity_over_the_bulk's_if_all_states_had_one_lifetime": 0.981}}, "density_of_states_at_the_chemical_potential_per_eV_and_atom_of_the_conductor": 0.881, "the_bulk's_density_of_states": 0.349, "work_function_eV": 4.21, "excess_energy_eV_per_atom": 1.021, "excess_energy_per_nominal_surface_J_m2": 2.19, "moments_in_the_atoms'_spheres_muB": {"least": -0.12, "most": 0.17, "sum": 0.07}}, "PBEsol+SOC": {"no_result": "It's magnetic in PBEsol, and we added spin–orbit coupling only where there are no moments."}}, "agreement_on_the_conductance_per_area": {"[100]": {"range_across_methods_as_percent_of_their_mean": 31, "it_is": "above the bulk's in every method"}}, "inside_the_wire": {"about": "In r²SCAN. The shares of the conductance along [100] weigh each state by its projections on the atoms' spheres, which favour d orbitals.", "a_bond_joins_atoms_of_the_ideal_cut_within_A": 3.2, "percent_of_the_bulk's_bonds_lost": 34, "mean_change_in_a_bond's_length_percent": -1.9, "widest_distance_across_between_nuclei_A": 6.5, "percent_of_atoms_that_lost_a_bond": 90, "percent_of_the_conductance_on_those": 99}, "structure_in_r²SCAN": {"repeat_A": [[3.1062, 0.0, 0.0]], "currents'_directions": {"[100]": [1.0, 0.0, 0.0]}, "atoms_A": [["Al", 0.0, 4.335, 7.728], ["Os", 1.553, 5.957, 9.312], ["Os", 1.553, 2.865, 9.187], ["Al", 0.0, 4.306, 10.483], ["Os", 1.553, 5.757, 6.223], ["Os", 1.553, 2.817, 6.246], ["Al", 0.0, 7.087, 7.633], ["Al", 0.0, 1.515, 7.767], ["Al", 0.0, 4.306, 4.905], ["Al", 0.0, 7.304, 10.625]], "their_moments_muB": [-0.02, -0.1, 0.58, -0.01, 0.58, 1.12, -0.01, -0.02, -0.02, -0.13]}, "notes_on_the_results": {"doubts": ["It has moments in r²SCAN, unlike the bulk in these runs. r²SCAN tends to overestimate a metal's moments, so they may be too large or spurious.", "The methods differ by over half on the largest moment, which is part of their spread.", "In r²SCAN two starts ended in different states of the spins, and this is the lowest that we found."]}, "run_times": ["r²SCAN relaxation of a bulk crystal, in VASP, 2 runs (5 atoms): 570 to 587 s each on 16 vCPUs (AMD EPYC, Intel Xeon).", "r²SCAN bands of a bulk crystal, in VASP (5 atoms): 2,963 s on 32 vCPUs (AMD EPYC).", "PBEsol relaxation of a bulk crystal, in VASP, 2 runs (5 atoms): 87 to 147 s each on 16 vCPUs (AMD EPYC).", "PBEsol bands of a bulk crystal, in VASP (5 atoms): 611 s on 32 vCPUs (AMD EPYC).", "RPBE relaxation of a bulk crystal, in VASP, 2 runs (5 atoms): 107 to 230 s each on 16 vCPUs (AMD EPYC).", "RPBE bands of a bulk crystal, in VASP (5 atoms): 566 s on 32 vCPUs (AMD EPYC).", "PBEsol bands with spin–orbit coupling of a bulk crystal, in VASP (5 atoms): 3,142 s on 32 vCPUs (Intel Xeon).", "PBEsol relaxation of a wire, in VASP, 2 runs (10 atoms): 151 to 167 s each on 16 vCPUs (AMD EPYC, Intel Xeon).", "r²SCAN relaxation of a wire, in VASP, 2 runs (10 atoms): 232 to 975 s each on 16 vCPUs (AMD EPYC).", "r²SCAN single point of a wire, in VASP, 7 runs (10 atoms): 326 to 3,474 s each on 16 vCPUs (AMD EPYC, Intel Xeon).", "r²SCAN bands of a wire, in VASP (10 atoms): 1,366 s on 16 vCPUs (AMD EPYC).", "r²SCAN single point of a bulk crystal, in VASP (5 atoms): 965 s on 16 vCPUs (AMD EPYC).", "PBEsol bands of a wire, in VASP, 2 runs (10 atoms): 535 to 550 s each on 16 vCPUs (AMD EPYC, Intel Xeon).", "PBEsol single point of a wire, in VASP, 2 runs (10 atoms): 113 to 217 s each on 16 vCPUs (AMD EPYC, Intel Xeon).", "PBEsol single point of a bulk crystal, in VASP (5 atoms): 366 s on 16 vCPUs (Intel Xeon).", "RPBE bands of a wire, in VASP, 2 runs (10 atoms): 674 to 1,397 s each on 16 vCPUs (Intel Xeon).", "RPBE single point of a wire, in VASP, 2 runs (10 atoms): 159 to 701 s each on 16 vCPUs (Intel Xeon).", "RPBE single point of a bulk crystal, in VASP (5 atoms): 613 s on 16 vCPUs (AMD EPYC).", "r²SCAN relaxation and then bands of a wire, in VASP (10 atoms): 3,342 s on 16 vCPUs (AMD EPYC)."]}